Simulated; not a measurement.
{"formula": "Mg2SnGeP4", "space_group": "I-4", "property": "point defect", "of": {"defect": "P vacancy"}, "method": {"name": "DD-RSH-CAM supercell at one k-point, with the atoms held where r²SCAN left them after a search in PBEsol, and corrected for its size", "program": "VASP 6.6.1, with our DFT code for the band gap and the permittivities, and pydefect 0.10.1 for the correction", "known_error": "Seven anion vacancies' levels were 0.2 eV from measured ones on average."}, "notes": ["Charges from +3 to −3 were calculated, in a supercell of 48 atoms whose images lie 10.8 Å apart. There, at one mean-value k-point, away from Γ, VASP relaxed 19 defect structures with PBEsol, and then, with r²SCAN, the best at each charge that the defect held. A relaxation stops, often at its first step in the second functional, once it is predicted to gain under 4 meV more in the first or 8 meV in the second, and that gain is counted. One that runs out of steps may have up to 50 meV left. The size correction (after Kumagai and Oba) uses a static permittivity of 10.5 to 11.1 by axis.", "The remaining notes are on the crystal's structure and ground state.", "The gap in r²SCAN is typically 20 to 30% too narrow, by our tests."], "caution": "Some of these results are doubtful; see the notes after them.", "structure": {"cell": {"a": 5.827, "c": 11.085}, "sites": [["Mg", "2a", 0, 0, 0], ["Mg", "2c", 0, 0.5, 0.25], ["Sn", "2b", 0, 0, 0.5], ["Ge", "2d", 0, 0.5, 0.75], ["P", "8g", 0.2329, 0.2652, 0.6309]], "relaxed_in": "r²SCAN", "starting_structure": "a calculated one from the Open Quantum Materials Database"}, "values": {"host_band_gap_eV": 2.41, "stable_charges": [3, 2, 1, 0, -1], "transition_levels": [{"charges": "+3/+2", "above_valence_band_eV": 0.15, "below_conduction_band_eV": 2.26}, {"charges": "+2/+1", "above_valence_band_eV": 0.16, "below_conduction_band_eV": 2.25}, {"charges": "+1/0", "above_valence_band_eV": 1.06, "below_conduction_band_eV": 1.35}, {"charges": "0/-1", "above_valence_band_eV": 1.37, "below_conduction_band_eV": 1.04}]}, "ground_state": {"method": "r²SCAN", "program": "our DFT code", "energy_above_hull_meV_per_atom": 7, "magnetic_order": "none"}, "notes_on_the_results": {"notes": ["VASP then ran DD-RSH-CAM on six of the defect's structures and on the perfect cell, with the atoms held. Those are the states that were stable in r²SCAN or might become so, and the hybrid hasn't tested any other charge. The valence-band top is the perfect cell's highest level, moved by r²SCAN's step from its k-point to the true top, and the gap of 2.4 eV is DD-RSH-CAM's by our DFT code. These values leave out spin–orbit coupling, which hardly changes the ground state's gap. DD-RSH-CAM's share of exact exchange falls from 100% at short range to 12% at long range, which is the inverse of the crystal's electronic permittivity, and is half way between at 0.4 Å.", "As the Fermi level rises through the gap, the defect's charge goes from +3 to +2, then +1, then 0, then −1. (+3/+2) lies 0.15 eV above the valence-band top and 2.26 eV below the conduction-band bottom. (+2/+1) lies 0.16 eV above the valence-band top and 2.25 eV below the conduction-band bottom. (+1/0) lies 1.06 eV above the valence-band top and 1.35 eV below the conduction-band bottom. (0/−1) lies 1.37 eV above the valence-band top and 1.04 eV below the conduction-band bottom.", "Counting from the valence-band top, the study from r²SCAN's energies, in HSE06's gap of 2.3 eV, has (+1/0) at 0.87 eV; (0/−1) at 1.21 eV. That puts (+1/0) 1.40 eV and (0/−1) 1.06 eV below HSE06's conduction-band bottom.", "At a charge of +3, its nearest Ge (at first 2.34 Å away) moves about 0.55 Å outwards, its nearest Sn (at first 2.52 Å away) moves about 0.6 Å outwards, and its 2 nearest Mg (at first 2.53 to 2.56 Å away) move about 0.4 Å outwards. At a charge of +2, with one unpaired electron and 51% of the atoms' spin on one Sn, its nearest Ge (at first 2.34 Å away) moves about 0.5 Å outwards, its nearest Sn (at first 2.52 Å away) moves by under 0.05 Å on average, and its 2 nearest Mg (at first 2.53 to 2.56 Å away) move about 0.3 Å outwards. At a charge of +1, its nearest Ge (at first 2.34 Å away) moves about 0.45 Å outwards, its nearest Sn (at first 2.52 Å away) moves about 0.4 Å inwards, and its 2 nearest Mg (at first 2.53 to 2.56 Å away) move about 0.1 Å outwards. At a charge of 0, with one unpaired electron and 39% of the atoms' spin on one Ge, its nearest Ge (at first 2.34 Å away) moves by under 0.05 Å on average, its nearest Sn (at first 2.52 Å away) moves about 0.35 Å inwards, and its 2 nearest Mg (at first 2.53 to 2.56 Å away) move about 0.05 Å outwards. At a charge of −1, its nearest Ge (at first 2.34 Å away) moves about 0.25 Å inwards, its nearest Sn (at first 2.52 Å away) moves about 0.3 Å inwards, and its 2 nearest Mg (at first 2.53 to 2.56 Å away) move by up to 0.3 Å inwards.", "That near the valence-band top, and at so high a charge, (+3/+2) and (+2/+1) may not lie in the gap at all, given the error of the correction for the cell's size.", "The charge +2 is stable by only 0.01 eV, which is within this method's error, so it may not be stable at all."]}, "run_times": {"this_property": ["Our DFT code, r²SCAN DFPT permittivity and Born charges with their ground state (8 atoms, 75 k-points, 7×7×7 k-mesh for the density and further k-points of its own for the field's response): 30 s on 16 vCPUs (AMD EPYC).", "Our DFT code, RPA@r²SCAN dielectric matrix at one q-point with its ground state (8 atoms, 4 k-points, 785 empty bands, 150 eV screening cutoff): 17 s on 16 vCPUs (AMD EPYC).", "Our DFT code, DD-RSH-CAM single point (8 atoms, 4×4×4 k-mesh): 33 s on 16 vCPUs (AMD EPYC).", "Our DFT code, DD-RSH-CAM's screened stand-in single point with band energies (8 atoms, 4×4×4 k-mesh, bands at 2 k-points): 51 s on 16 vCPUs (AMD EPYC).", "Our DFT code, r²SCAN single point (8 atoms, 4×4×4 k-mesh): 5 s on 4 vCPUs (Intel Xeon 6975P-C).", "Our DFT code, HSE06 single point with band energies (8 atoms, 4×4×4 k-mesh, bands at 2 k-points): 51 s on 16 vCPUs (AMD EPYC).", "Our DFT code, r²SCAN single point with band energies (8 atoms, 5×5×5 k-mesh, bands at 4 k-points): 8 s on 4 vCPUs (AMD EPYC).", "Our DFT code, r²SCAN DFPT Γ-point phonons, permittivity and Born charges with their ground state (8 atoms, 75 k-points, 7×7×7 k-mesh for the density and further k-points of its own for the field's response): 69 s on 4 vCPUs (AMD EPYC 9R45).", "pydefect, finite-size charge corrections, 27 runs: 2 to 4 s each on 4 vCPUs, summing to 67 s.", "Its runs, timed or not, include those on the perfect crystal, and the semilocal search for the defect's structures."]}}